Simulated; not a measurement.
{"material": "amorphous SiO₂/largely crystalline HfO₂ with an oxide layer of Pa", "family": "dipole layers between amorphous silica and largely crystalline hafnia", "design": {"dopant": "Pa", "codopant": null, "share": 50}, "added_cations_1e14_per_cm2": {"Pa": 7.26}, "method": "Learned potentials made this structure. NEP89 quenched the two films, and PET-MAD relaxed them, and then, with every mass set to 25 u, melted the middle of the stack at 5000 K, held it at 3200 K for 4.5 ps, cooled it to 1400 K in 9 ps and then to 100 K, and relaxed it. r²SCAN at 500 eV (PAW, Γ point, dipole correction) then relaxed it for up to 12 steps, towards 0.12 eV/Å. Atoms tagged 0 stayed where the potentials put them, and those tagged 2 moved as one body. The undoped stacks' and crystalline oxides' values were calculated beforehand in the DFT code, with the same PAW files. A threshold shift is the vacuum step of a blank, which is the same stack with a layer of HfO₂, less this stack's.", "check_against_measurements": "This method missed its check: for six elements, differences between mean shifts were 0.32 V off, where 0.25 was allowed and predicting no change gives 0.44. That supports a large change's direction, and not its size. The other quantities are unchecked. No measured shift was compared for Pa.", "limits": "There is no silicon channel, gate metal or fixed charge, and the layer was put at the interface by hand. The potentials have no explicit long-range electrostatics. PET-MAD's energies favour large dipoles more than r²SCAN's do, so it probably exaggerates differences between layers. The slab's free faces can set its gap. The melt's height is fixed by an assumed volume for each oxide, which the added thickness mostly repeats.", "note": "This is one small glass. Its step scatters from glass to glass by 0.6 to 1.2 V, depending on the layer, so only the mean of many is a prediction. A state's shares are as the DFT code divides it among the atoms, and another division would give other shares.", "zero_of_the_shifts": "The blank only adds HfO₂ to HfO₂, which should shift nothing, yet its vacuum step lies 0.26 ± 0.05 V from that of the stack with no layer, for an unknown cause. So the zero of these shifts is unsure by about that much, and those from the blank were mostly more negative than the measured ones.", "threshold_shift_of_all_cells_V": {"mean": -0.263, "standard_error": 0.056, "cells": 127, "mean_from_the_stack_with_no_layer": 0.001}, "r2SCAN": {"vacuum_step_hafnia_less_silica_eV": -2.163, "slab_gap_eV": 3.203, "highest_filled_state_shares": {"O": 0.85, "Si": 0.0, "Hf": 0.01, "Pa": 0.14}, "lowest_empty_state_shares": {"O": 0.11, "Si": 0.0, "Hf": 0.01, "Pa": 0.88}, "threshold_shift_V": 0.219, "largest_force_left_eV_per_angstrom": 0.113, "dopants": {"Pa": {"effective_coordination_number": 5.81, "oxygen_bond_angstrom": 2.204, "share_of_its_oxygens_on_Si": 0.41, "share_of_its_oxygens_on_Hf": 0.38}}, "Si_O_Si_bridges": 41, "oxygens_on_one_Si": 14, "O_O_bonds": 0}, "structure_from_the_learned_potentials": {"cell_angstrom": [10.5, 10.5, 30.0], "elements": "O O O O O Si Si O Si Si Si Si O O O O O O Si O O O Si O Si Si O Si Si O O O O O O Si O O O O Si O O O O Si Si Si O O O Si Si Si O O O O O O O Si O O O Si O O Si Si O O Hf Hf O Hf Hf O Hf O O O O O Hf O O O O Hf O O Hf Hf Hf Hf Hf O Hf O O Hf Hf O O O O O O O O Hf O O Hf O Hf O O O O O Hf O O Hf O O O O O Hf O O O O Hf O Hf O O O Hf O O O O O O O O O O O Pa O O Pa O Pa O O Pa Pa O O Pa O O Pa O Pa", "tags": "1110001010101101001111000100110001011100111010110101001111011100011100002121211222111211111221211111222121112222222222212111111221222111211212221111111111111111111111111111", "positions_angstrom": [[8.009, 1.486, 14.009], [0.457, 8.608, 8.43], [2.607, 5.886, 12.977], [3.056, 2.138, 5.374], [9.836, 2.84, 7.667], [6.588, 8.017, 8.624], [9.805, 7.831, 11.537], [6.633, 6.939, 7.42], [2.045, 8.314, 8.939], [5.746, 5.693, 6.932], [5.539, 3.798, 11.441], [9.728, 3.36, 6.113], [9.542, 9.092, 10.507], [2.064, 3.419, 13.295], [7.892, 8.933, 8.469], [10.326, 2.645, 12.398], [4.562, 0.267, 6.542], [6.863, 2.815, 7.607], [5.822, 6.935, 11.418], [9.616, 4.052, 10.322], [6.262, 2.772, 12.473], [6.61, 7.37, 10.08], [1.737, 2.535, 6.208], [1.404, 1.349, 7.284], [3.181, 6.99, 6.787], [0.288, 5.166, 10.157], [0.522, 5.616, 8.616], [4.098, 9.515, 7.408], [7.369, 1.556, 12.516], [8.737, 3.08, 16.561], [2.936, 9.624, 8.56], [5.341, 8.984, 8.298], [10.031, 4.957, 6.238], [8.326, 1.797, 11.196], [1.696, 6.51, 6.386], [9.751, 2.534, 10.917], [2.007, 8.27, 10.545], [2.861, 8.56, 13.059], [3.284, 7.019, 8.422], [5.412, 4.876, 8.293], [0.881, 2.355, 13.57], [0.249, 1.758, 9.852], [6.083, 5.334, 11.605], [1.871, 3.975, 6.977], [3.967, 3.874, 11.739], [6.883, 3.196, 6.012], [6.971, 7.855, 17.373], [2.55, 4.476, 12.198], [3.531, 8.483, 6.286], [1.49, 0.877, 13.324], [0.426, 2.668, 5.252], [3.311, 8.51, 11.49], [5.512, 3.273, 8.407], [0.095, 1.511, 8.24], [10.412, 6.572, 10.769], [7.917, 5.104, 14.464], [1.626, 4.588, 10.864], [6.684, 9.349, 16.825], [6.562, 4.777, 5.883], [4.066, 3.686, 18.844], [4.096, 9.425, 18.987], [9.458, 9.344, 8.87], [9.449, 0.382, 8.142], [4.343, 6.039, 6.207], [8.344, 2.953, 5.405], [6.527, 9.33, 13.376], [5.663, 3.046, 9.989], [4.26, 7.257, 11.124], [0.892, 5.282, 7.078], [4.426, 1.811, 6.165], [4.299, 2.592, 7.588], [5.72, 2.302, 5.317], [7.336, 1.827, 24.318], [0.23, 3.032, 20.551], [2.083, 0.683, 24.737], [0.166, 8.23, 20.639], [3.835, 1.833, 24.317], [5.568, 9.505, 21.123], [5.587, 0.421, 19.429], [2.08, 5.937, 24.745], [0.333, 3.086, 22.738], [9.083, 8.376, 24.686], [7.284, 4.68, 18.97], [2.365, 1.345, 17.456], [3.876, 2.934, 20.672], [5.588, 0.683, 24.74], [2.895, 9.921, 15.323], [6.258, 2.635, 15.882], [2.074, 9.113, 20.889], [7.291, 3.097, 20.439], [5.297, 4.871, 17.039], [0.331, 5.612, 22.93], [3.831, 7.087, 24.315], [9.055, 0.45, 19.343], [9.084, 9.744, 23.208], [5.093, 5.537, 19.066], [7.364, 8.229, 20.609], [5.499, 4.347, 20.979], [9.158, 5.625, 19.281], [8.988, 6.999, 20.879], [9.081, 5.935, 24.748], [0.332, 1.83, 24.318], [5.584, 9.748, 23.212], [3.452, 1.121, 19.999], [5.583, 5.939, 24.744], [10.286, 8.161, 15.614], [0.145, 5.655, 14.491], [0.599, 1.27, 19.665], [7.336, 0.362, 22.92], [5.582, 3.125, 24.692], [9.084, 3.121, 24.7], [2.082, 9.75, 23.208], [2.08, 8.378, 24.681], [0.332, 8.338, 22.728], [7.334, 7.084, 24.317], [0.332, 0.365, 22.922], [9.083, 4.494, 23.225], [7.342, 3.084, 22.739], [5.579, 8.379, 24.687], [0.318, 2.627, 15.049], [3.834, 8.339, 22.728], [7.305, 1.766, 18.796], [0.473, 7.82, 17.453], [2.058, 3.832, 21.07], [10.476, 4.035, 18.839], [2.082, 0.048, 18.903], [7.316, 9.828, 19.371], [7.338, 8.334, 22.73], [3.832, 5.611, 22.932], [5.813, 7.004, 20.473], [3.836, 0.365, 22.924], [5.583, 4.499, 23.222], [2.085, 3.124, 24.692], [3.662, 7.336, 15.465], [0.064, 9.386, 18.949], [8.453, 7.22, 12.198], [0.331, 7.086, 24.314], [9.166, 0.421, 17.272], [3.991, 8.14, 20.564], [9.082, 0.678, 24.738], [9.158, 9.588, 21.081], [7.335, 5.611, 22.931], [2.08, 4.497, 23.221], [3.835, 3.087, 22.735], [5.722, 1.843, 20.834], [5.342, 9.786, 14.419], [9.362, 5.673, 17.153], [9.072, 4.36, 21.015], [7.316, 6.951, 16.078], [8.936, 1.89, 20.76], [3.46, 6.49, 19.657], [7.879, 9.106, 14.23], [5.476, 7.355, 17.851], [3.906, 10.021, 11.459], [4.239, 8.956, 16.538], [6.648, 0.084, 12.325], [8.008, 7.486, 18.592], [1.746, 7.184, 14.393], [0.401, 6.79, 19.24], [8.781, 7.095, 14.316], [6.084, 7.907, 12.709], [0.149, 8.061, 12.922], [3.532, 0.353, 13.479], [7.683, 1.109, 16.137], [5.065, 0.827, 17.464], [1.458, 6.312, 16.618], [3.954, 2.61, 16.788], [3.926, 1.918, 14.765], [2.496, 3.98, 16.199], [0.443, 4.306, 16.398], [2.13, 8.879, 17.566], [7.245, 4.588, 16.379]]}, "structure_after_r2SCAN": {"cell_angstrom": [10.5, 10.5, 30.0], "elements": "O O O O O Si Si O Si Si Si Si O O O O O O Si O O O Si O Si Si O Si Si O O O O O O Si O O O O Si O O O O Si Si Si O O O Si Si Si O O O O O O O Si O O O Si O O Si Si O O Hf Hf O Hf Hf O Hf O O O O O Hf O O O O Hf O O Hf Hf Hf Hf Hf O Hf O O Hf Hf O O O O O O O O Hf O O Hf O Hf O O O O O Hf O O Hf O O O O O Hf O O O O Hf O Hf O O O Hf O O O O O O O O O O O Pa O O Pa O Pa O O Pa Pa O O Pa O O Pa O Pa", "tags": "1110001010101101001111000100110001011100111010110101001111011100011100002121211222111211111221211111222121112222222222212111111221222111211212221111111111111111111111111111", "positions_angstrom": [[7.874, 1.518, 14.028], [0.442, 8.601, 8.39], [2.632, 5.87, 13.092], [3.056, 2.138, 5.374], [9.836, 2.84, 7.667], [6.588, 8.017, 8.624], [9.776, 7.888, 11.508], [6.633, 6.939, 7.42], [2.025, 8.311, 8.898], [5.746, 5.693, 6.932], [5.488, 3.822, 11.419], [9.728, 3.36, 6.113], [9.567, 9.156, 10.489], [2.034, 3.38, 13.239], [7.892, 8.933, 8.469], [10.237, 2.728, 12.367], [4.562, 0.267, 6.542], [6.863, 2.815, 7.607], [5.785, 6.947, 11.398], [9.552, 4.064, 10.276], [6.181, 2.785, 12.462], [6.606, 7.381, 10.086], [1.737, 2.535, 6.208], [1.404, 1.349, 7.284], [3.181, 6.99, 6.787], [0.212, 5.196, 10.146], [0.522, 5.616, 8.616], [4.098, 9.515, 7.408], [7.29, 1.573, 12.506], [8.571, 3.232, 16.514], [2.936, 9.624, 8.56], [5.341, 8.984, 8.298], [10.031, 4.957, 6.238], [8.264, 1.804, 11.197], [1.696, 6.51, 6.386], [9.679, 2.554, 10.883], [1.955, 8.243, 10.503], [2.811, 8.543, 12.972], [3.284, 7.019, 8.422], [5.412, 4.876, 8.293], [0.783, 2.397, 13.522], [0.216, 1.771, 9.861], [6.049, 5.35, 11.605], [1.871, 3.975, 6.977], [3.913, 3.938, 11.678], [6.883, 3.196, 6.012], [6.916, 7.963, 17.302], [2.514, 4.519, 12.211], [3.531, 8.483, 6.286], [1.344, 0.894, 13.301], [0.426, 2.668, 5.252], [3.275, 8.513, 11.412], [5.512, 3.273, 8.407], [0.095, 1.511, 8.24], [10.241, 6.602, 10.697], [7.907, 5.223, 14.427], [1.538, 4.695, 10.93], [6.625, 9.444, 16.744], [6.562, 4.777, 5.883], [4.024, 3.75, 18.782], [4.052, 9.516, 18.898], [9.457, 9.352, 8.847], [9.449, 0.382, 8.142], [4.343, 6.039, 6.207], [8.344, 2.953, 5.405], [6.431, 9.356, 13.358], [5.636, 3.043, 9.99], [4.228, 7.263, 11.065], [0.892, 5.282, 7.078], [4.426, 1.811, 6.165], [4.299, 2.592, 7.588], [5.72, 2.302, 5.317], [7.241, 1.926, 24.24], [0.141, 3.145, 20.457], [1.988, 0.782, 24.66], [0.066, 8.322, 20.576], [3.741, 1.933, 24.24], [5.477, 9.611, 21.048], [5.512, 0.532, 19.374], [1.985, 6.036, 24.668], [0.238, 3.186, 22.661], [8.988, 8.476, 24.609], [7.178, 4.814, 18.873], [2.478, 1.228, 17.352], [3.788, 3.019, 20.605], [5.493, 0.782, 24.663], [2.702, 9.77, 15.174], [6.124, 2.812, 15.826], [1.99, 9.215, 20.803], [7.202, 3.212, 20.358], [5.157, 4.959, 16.967], [0.236, 5.711, 22.853], [3.736, 7.186, 24.238], [8.987, 0.548, 19.288], [8.989, 9.844, 23.131], [5.004, 5.633, 18.997], [7.27, 8.335, 20.537], [5.407, 4.453, 20.902], [9.058, 5.741, 19.213], [8.884, 7.101, 20.816], [8.986, 6.034, 24.67], [0.238, 1.929, 24.241], [5.49, 9.847, 23.135], [3.386, 1.203, 19.938], [5.488, 6.038, 24.667], [10.324, 8.245, 15.554], [0.137, 5.756, 14.481], [0.528, 1.389, 19.56], [7.241, 0.461, 22.842], [5.488, 3.224, 24.615], [8.989, 3.221, 24.623], [1.988, 9.85, 23.131], [1.985, 8.477, 24.603], [0.237, 8.437, 22.65], [7.239, 7.183, 24.24], [0.237, 0.464, 22.845], [8.988, 4.593, 23.148], [7.248, 3.184, 22.662], [5.484, 8.478, 24.609], [0.199, 2.732, 14.979], [3.739, 8.438, 22.651], [7.219, 1.884, 18.726], [0.434, 7.879, 17.415], [1.967, 3.924, 20.987], [10.37, 4.141, 18.74], [1.997, 0.107, 18.868], [7.234, 9.941, 19.306], [7.243, 8.433, 22.653], [3.737, 5.71, 22.854], [5.726, 7.111, 20.396], [3.742, 0.464, 22.847], [5.488, 4.598, 23.145], [1.99, 3.223, 24.615], [3.699, 7.431, 15.56], [-0.021, 9.471, 18.877], [8.399, 7.375, 12.209], [0.236, 7.185, 24.237], [9.068, 0.567, 17.229], [3.911, 8.239, 20.494], [8.987, 0.777, 24.661], [9.072, 9.692, 21.007], [7.24, 5.71, 22.854], [1.985, 4.596, 23.144], [3.74, 3.186, 22.658], [5.648, 1.953, 20.774], [5.207, 9.818, 14.37], [9.298, 5.836, 17.082], [8.982, 4.468, 20.928], [7.29, 7.057, 16.012], [8.855, 2.002, 20.678], [3.378, 6.591, 19.591], [7.774, 9.131, 14.218], [5.436, 7.462, 17.786], [3.827, 10.039, 11.417], [4.188, 9.13, 16.543], [6.581, 0.098, 12.302], [7.957, 7.616, 18.522], [1.812, 7.265, 14.441], [0.318, 6.87, 19.205], [8.819, 7.214, 14.27], [5.997, 7.927, 12.696], [0.141, 8.042, 12.897], [3.355, 0.311, 13.439], [7.523, 1.252, 16.174], [5.129, 0.897, 17.35], [1.433, 6.389, 16.565], [3.914, 2.706, 16.713], [3.81, 1.848, 14.777], [2.282, 3.912, 16.347], [0.258, 4.399, 16.324], [2.086, 8.925, 17.552], [7.102, 4.764, 16.255]]}, "run_times": ["melt and quench of 2 cells with the learned potential PET-MAD, 64 runs (172 atoms): 2,159 to 5,336 s each on 4 vCPUs (AMD EPYC, Intel Xeon).", "r²SCAN relaxation, 128 runs (172 atoms): 265 to 5,356 s each on 16 vCPUs (AMD EPYC, Intel Xeon).", "HSE06 single point, 4 runs (172 atoms): 489 to 1,378 s each on 16 vCPUs (AMD EPYC, Intel Xeon)."]}